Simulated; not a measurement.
{"formula": "La2Pd4Sn3Bi", "space_group": "P-4m2", "property": "Bader charges", "method": {"name": "r²SCAN, with Bader's analysis of the density", "program": "our DFT code", "known_error": "In our tests on over 100 crystals, our DFT code's and VASP's mean charges of an element differed by 0.01 e in the median, and by about 0.3 e at most, in perchlorates, where our DFT code's match a calculation with all the electrons."}, "notes": ["Sites are numbered by element in the order of the structure's list, and are given only where an element's atoms differ by 0.05 e or more.", "A Bader charge is not an oxidation state: in a salt it's usually smaller, and in an alloy it also counts how the atoms share the space.", "Our own script averages the atoms' charges, and gives any maximum of the density on a bond between two like atoms of a non-metal or metalloid to those atoms.", "Electrons between the atoms, as in an electride, count as an atom's unless the density has a maximum there.", "The values leave out spin–orbit coupling."], "values": {"mean_charges_e": {"La": 1.61, "Pd": -0.88, "Sn": 0.1, "Bi": -0.01}, "charges_of_unlike_sites_e": {"Pd1": -0.84, "Pd2": -0.83, "Pd3": -0.92}, "mean_basin_volumes_Å3": {"La": 24.0, "Pd": 22.7, "Sn": 23.0, "Bi": 26.1}}, "structure": {"cell": {"a": 4.659, "c": 10.767}, "sites": [["La", "2g", 0, 0.5, 0.237], ["Pd", "1a", 0, 0, 0], ["Pd", "1b", 0.5, 0.5, 0], ["Pd", "2g", 0, 0.5, 0.6365], ["Sn", "1c", 0.5, 0.5, 0.5], ["Sn", "2g", 0, 0.5, 0.8785], ["Bi", "1d", 0, 0, 0.5]], "relaxed_in": "r²SCAN", "starting_structure": "a calculated one from the Alexandria database"}, "ground_state": {"method": "r²SCAN", "program": "our DFT code", "energy_above_hull_meV_per_atom": 55, "magnetic_order": "none"}, "run_times": {"this_property": ["Our DFT code, r²SCAN single point with Bader charges (10 atoms, 384 k-points): 48 s on 4 vCPUs (AMD EPYC)."]}}